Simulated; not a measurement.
{"formula": "Ca8NiAu2", "space_group": "C2/m", "property": "electric field gradients and quadrupole couplings", "method": {"name": "r²SCAN", "program": "our DFT code", "known_error": "These runs use's own PAW data, which differ from the ground state's."}, "notes": ["The gradients are for atoms at rest. Vzz is the tensor's principal value of largest size. A coupling is the size of eQVzz/h, for the isotope's tabulated quadrupole moment Q (Stone, IAEA, INDC(NDS)-0833, 2021). A site's number counts its element's sites in the structure's order.", "Spin–orbit coupling is left out, which can move the gradients at and beside Au. In our tests it moved some heavy elements' by next to nothing, and Bi's in Bi₂Se₃ by over half."], "caution": "Some of these results are doubtful; see the notes after them.", "values": {"sites": {"Ca1": {"Vzz_1e21_V_per_m2": -3.39, "asymmetry": 0.12, "isotope": "43Ca", "quadrupole_coupling_size_MHz": 3.35, "highest_NQR_line_MHz": 0.716}, "Ca2": {"Vzz_1e21_V_per_m2": 2.13, "asymmetry": 0.61, "isotope": "43Ca", "quadrupole_coupling_size_MHz": 2.11, "highest_NQR_line_MHz": 0.434}, "Ca3": {"Vzz_1e21_V_per_m2": 2.47, "asymmetry": 0.71, "isotope": "43Ca", "quadrupole_coupling_size_MHz": 2.43, "highest_NQR_line_MHz": 0.493}, "Ni": {"Vzz_1e21_V_per_m2": -1.88, "asymmetry": 0.59, "isotope": "61Ni", "quadrupole_coupling_size_MHz": 7.36, "highest_NQR_line_MHz": 3.89}, "Au": {"Vzz_1e21_V_per_m2": -14.2, "asymmetry": 0.48, "Vzz_axis": "at 68° to its shortest bond (to Ca)", "isotope": "197Au", "quadrupole_coupling_size_MHz": 188, "highest_NQR_line_MHz": 97.3}}}, "structure": {"cell": {"a": 12.554, "b": 9.087, "c": 6.796, "beta": 107.73}, "sites": [["Ca", "4i", 0.1309, 0, 0.7469], ["Ca", "4i", 0.4203, 0, 0.2192], ["Ca", "8j", 0.145, 0.2013, 0.2481], ["Ni", "2a", 0, 0, 0], ["Au", "4i", 0.3204, 0, 0.5678]], "relaxed_in": "r²SCAN", "starting_structure": "a guess, made by putting other elements into a known structure and scaling its cell"}, "ground_state": {"method": "r²SCAN", "program": "our DFT code", "energy_above_hull_meV_per_atom": 52, "magnetic_order": "none"}, "notes_on_the_results": {"notes": ["By Löwdin's projections in our DFT code, Au's d orbitals hold 9.68 electrons, and dxy + dx²−y² − (dxz + dyz)/2 − dz² is −0.01, with z along the axis of Vzz. These counts move charge from anions to cations, so they compare only between sites with like neighbours, and to about 0.03 electron. A positive imbalance makes Vzz more positive, but uneven p orbitals, which aren't counted, often outweigh it.", "The gradient at Au is less sure than the known error says. Those of linear gold(I) were 11 to 38% too small, and those of square-planar gold(III) up to 1.9 mm/s off, most of all where the measured one is near zero.", "The gradient at Ni is less sure than the known error says. In our repeats of gradients over 0.3 × 10²¹ V/m² that passed our other checks, our DFT code's and VASP's sizes differed by over a quarter at 17 of 48 sites of Ni, against 4% of the sites of most other elements.", "At Ca1, Ca2, Ca3 and Ni, a coarser mesh of k-points may change the gradient by up to a quarter, or by 0.04 × 10²¹ V/m² where it is small."]}, "run_times": {"this_property": ["Our DFT code, r²SCAN single point with electric field gradients (11 atoms, 490 k-points): 93 s on 4 vCPUs (Intel Xeon).", "Our DFT code, r²SCAN single point with electric field gradients on a coarser k-mesh as a check (11 atoms, 256 k-points): 2.4 min on 4 vCPUs (Intel Xeon).", "Our DFT code, r²SCAN single point (11 atoms, 256 k-points): 26 s on 16 vCPUs (AMD EPYC).", "Together these used 23 vCPU-minutes."]}}